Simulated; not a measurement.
{"formula": "Sb4(P2Se6)3", "space_group": "P2_1/c", "property": "doping limits", "method": {"name": "r²SCAN+rVV10 supercells of the charged native defects, at one k-point, corrected for their size, and set against HSE06's band edges", "program": "VASP 6.6.1, with our DFT code for the band edges and the permittivity, and pydefect 0.10.1 for the correction", "known_error": "Where two crystals' limits differed by 0.75 eV or more, the one with the lower value had reached the higher measured carrier density in 26 of 26 p-type pairs, mostly against three oxides, and 36 of 47 n-type ones, and in wide gaps the limits can be too hopeful by 0.7 eV or more."}, "notes": ["A limit is the Fermi level at which the first of these native defects costs nothing, and says nothing of whether a dopant dissolves or is shallow.", "The remaining notes are on the crystal's structure and ground state.", "The gap in r²SCAN+rVV10 is typically 20 to 30% too narrow, by our tests."], "structure": {"cell": {"a": 9.553, "b": 7.49, "c": 22.884, "beta": 113.64}, "sites": [["Sb", "4e", 0.0531, 0.0906, 0.343], ["Sb", "4e", 0.3896, 0.2129, 0.6422], ["P", "4e", 0.0752, 0.0704, 0.1439], ["P", "4e", 0.2472, 0.6491, 0.6856], ["P", "4e", 0.4229, 0.5477, 0.9513], ["Se", "4e", 0.1255, 0.1526, 0.0608], ["Se", "4e", 0.1483, 0.0537, 0.8811], ["Se", "4e", 0.1491, 0.2258, 0.7176], ["Se", "4e", 0.1578, 0.6498, 0.1077], ["Se", "4e", 0.1985, 0.5766, 0.9575], ["Se", "4e", 0.2242, 0.7487, 0.2698], ["Se", "4e", 0.4327, 0.1423, 0.3829], ["Se", "4e", 0.4739, 0.5356, 0.7025], ["Se", "4e", 0.4823, 0.1834, 0.053]], "relaxed_in": "r²SCAN+rVV10", "starting_structure": "a calculated one from the Materials Project"}, "values": {"host_band_gap_eV": 2.07, "p_type_limit_above_valence_band_eV": 0.54, "n_type_limit_below_conduction_band_eV": null, "growth_for_these_limits": "the best for each doping"}, "ground_state": {"method": "r²SCAN+rVV10", "program": "our DFT code", "energy_above_hull_meV_per_atom": 0, "magnetic_order": "none"}, "notes_on_the_results": {"notes": ["The limits are from vacancies of Sb, P and Se; the vacancy of a whole P₂Se₆ group; interstitial Sb, P and Se; the antisites Sb on P, Sb on Se, P on Sb, P on Se, Se on Sb and Se on P. Of the sites of Se, only three were calculated. Net charges are in brackets, with any spin. The elements' usual charges are no guide here, so each is taken with its electrons paired at growing charges of both signs, up to one that is too great for it, and beyond 4 only as far as its ions' full charges lead. Unpaired electrons are tried where one of those states has a level for them. A listed state needn't be the defect's stable one anywhere in the gap, and at a high charge may include carriers that the host traps beside it. A defect that rebuilds its bonds in a way that wasn't calculated may cost less, which would make a limit too hopeful. No group was calculated as an interstitial. The supercell has 112 atoms, and its images lie 12.1 Å apart. There, at one mean-value k-point, away from Γ, VASP relaxed 344 defect structures with PBEsol, and then, with r²SCAN+rVV10, each defect's best at each charge that it held. A relaxation stops, often at its first step in the second functional, once it is predicted to gain under 4 meV more in the first or 8 meV in the second, and that gain is counted. One that runs out of steps may have up to 50 meV left. The size correction (after Kumagai and Oba) uses a static permittivity of 13 to 50 by axis.", "Aligned by the mean electrostatic potential, HSE06's valence-band top lies 0.24 eV below r²SCAN+rVV10's, and its conduction-band bottom 0.18 eV above r²SCAN+rVV10's, whose gap is 1.65 eV with the supercell's settings. These values leave out spin–orbit coupling, which narrows the ground state's gap by 0.04 eV. The chemical potentials are bounded by the crystal's competing phases, calculated in our DFT code with r²SCAN+rVV10 at 0 K. Any lower form of its own formula is ignored.", "p-type limit: 0.54 eV, counted from the valence-band top into the gap. With the Fermi level there, interstitial Sb (3+) and interstitial P (3+) cost nothing. This is in the growth that favours p-type doping most, with chemical potentials, counted from the elements at 0 K, of −0.93 eV for Sb, −0.22 eV for P and 0.00 eV for Se, in equilibrium with elemental Se.", "In that growth, with the Fermi level at the valence-band top, the formation energies, in the order in which the donors would pin it, are −1.63 eV for interstitial Sb (3+), −1.63 eV for interstitial P (3+), −1.51 eV for interstitial Se (4+), −0.63 eV for interstitial Se (2+), −1.38 eV for Sb on Se (5+), −0.76 eV for interstitial Se (3+, spin 1/2), −0.68 eV for Sb on Se (3+), −0.68 eV for the P₂Se₆ vacancy (4+), −0.30 eV for interstitial P (2+, spin 1/2), −0.49 eV for interstitial Sb (4+, spin 1/2), −0.57 eV for interstitial Sb (5+), −0.25 eV for Sb on P (4+), −0.15 eV for Se on P (3+), −0.05 eV for Sb on P (3+, spin 1/2), −0.01 eV for Sb on P (2+), −0.01 eV for the Se vacancy (2+), 0.21 eV for the P vacancy (3+), 0.19 eV for interstitial Sb (2+, spin 1/2), 0.25 eV for Se on P (2+, spin 1/2), 0.21 eV for the P vacancy (+), 0.47 eV for the Sb vacancy (2+, spin 1/2), 0.73 eV for the Sb vacancy (3+), 0.49 eV for the P vacancy (2+, spin 1/2), 0.52 eV for Sb on Se (2+, spin 1/2), 0.26 eV for Se on Sb (+), 0.83 eV for P on Se (3+), 1.06 eV for the P₂Se₆ vacancy (3+, spin 1/2), 0.38 eV for the Se vacancy (+, spin 1/2), 0.80 eV for P on Se (2+, spin 1/2), 0.41 eV for interstitial Se (+, spin 1/2), 0.42 eV for Se on P (+), 0.87 eV for P on Se (+), 0.88 eV for interstitial P (+), 0.89 eV for interstitial Sb (+), 1.97 eV for the P₂Se₆ vacancy (2+), 1.03 eV for Sb on Se (+), 1.27 eV for Sb on P (+, spin 1/2) and 2.00 eV for the Sb vacancy (+). Where a defect costs more at a greater charge, by these energies it never takes that charge with the Fermi level in the gap. Interstitial Sb (3+) has 3 Se at 2.63 to 2.69 Å, and one Sb atom has moved 0.9 Å away from it.", "n-type limit: not settled, since the atoms didn't settle around Se on P (5−), which might pin first. The structures that did settle put it at 0.63 eV or more, counted from the conduction-band bottom into the gap. With the Fermi level at that value, the Sb vacancy (3−) costs nothing. This is with chemical potentials, counted from the elements at 0 K, of −0.45 eV for Sb, 0.00 eV for P and −0.18 eV for Se, in equilibrium with elemental P and solid Sb₂Se₃ from the Materials Project.", "In that growth, with the Fermi level at the conduction-band bottom, the formation energies, in the order in which the acceptors would pin it, are −1.90 eV for the Sb vacancy (3−), −2.46 eV for the P vacancy (5−), −1.65 eV for the P vacancy (4−, spin 1/2), −0.41 eV for P on Se (−), −0.72 eV for the Sb vacancy (2−, spin 1/2), −0.90 eV for Se on Sb (3−), −0.56 eV for the Se vacancy (2−), −0.74 eV for the P vacancy (3−), −0.63 eV for interstitial Se (4−), −0.25 eV for Se on P (3−), −0.16 eV for Sb on P (2−), −0.21 eV for interstitial Se (3−, spin 1/2), −0.14 eV for P on Sb (2−), −0.09 eV for interstitial Se (2−), 0.00 eV for Se on Sb (−), 0.03 eV for Se on Sb (2−, spin 1/2), 0.05 eV for P on Sb (−, spin 1/2), 0.23 eV for the P vacancy (2−, spin 1/2), 0.17 eV for Sb on Se (−), 0.24 eV for the Se vacancy (−, spin 1/2), 0.65 eV for Se on P (2−, spin 1/2), 0.44 eV for the Sb vacancy (−), 0.51 eV for the P vacancy (−), 0.62 eV for Sb on P (−, spin 1/2), 0.66 eV for interstitial P (−), 2.80 eV for the P₂Se₆ vacancy (4−), 0.82 eV for Se on P (−), 0.96 eV for interstitial Se (−, spin 1/2), 2.96 eV for the P₂Se₆ vacancy (3−, spin 1/2), 1.36 eV for interstitial Sb (−), 3.03 eV for the P₂Se₆ vacancy (2−) and 4.05 eV for the P₂Se₆ vacancy (−, spin 1/2). Where a defect costs more at a greater charge, by these energies it never takes that charge with the Fermi level in the gap. Around the Sb vacancy (3−), its 3 nearest Se (at first 2.65 to 2.74 Å away) move by up to 0.1 Å outwards and 0.1 Å inwards, and one Sb and one Se have formed a bond of 3.03 Å.", "The Se vacancy (4+), the Se vacancy (3+), interstitial P (5+), interstitial P (4+), Sb on Se (7+), Sb on Se (4+), Sb on Se (6+), P on Sb (2+), P on Sb (+), P on Se (5+), P on Se (4+), Se on Sb (3+) and Se on Sb (2+) are left out, since each doesn't hold that charge here, and takes electrons from the valence band or from distant atoms. The Sb vacancy (5−), the Sb vacancy (4−), the Se vacancy (4−), the Se vacancy (3−), interstitial Sb (3−), interstitial Sb (2−), interstitial P (3−), interstitial P (2−), Sb on P (4−), Sb on P (3−), Sb on Se (3−), Sb on Se (2−), P on Sb (4−), P on Sb (3−), P on Se (3−), P on Se (2−), Se on Sb (5−), Se on Sb (4−), Se on P (7−) and Se on P (6−) are left out, since each doesn't hold that charge here, and gives electrons to the conduction band or to distant atoms. Whether a defect holds a charge was tested only in PBEsol or r²SCAN, so a state that is left out might be held with the Fermi level between r²SCAN's band edge and HSE06's. One of the runs for each of the Se vacancy (4+), interstitial Se (2+), interstitial Se (4+), Sb on P (4+), Sb on Se (3+), the P vacancy (3−), interstitial P (−), Sb on P (2−), P on Sb (4−), Se on Sb (3−) and Se on P (3−) gave no usable energy, so a cheaper form may have been missed. A hole or an electron in a wide orbital that is made of a band's own states is taken to move with that band's edge from r²SCAN to HSE06. The formation energies above include that change, which is 0.47 eV for the Sb vacancy (+), 0.47 eV for the Sb vacancy (3+), 0.47 eV for interstitial Sb (5+), 0.24 eV for interstitial Sb (4+, spin 1/2), 0.24 eV for interstitial Se (3+, spin 1/2), 0.24 eV for Sb on P (3+, spin 1/2), 0.47 eV for P on Se (3+), 0.24 eV for P on Se (2+, spin 1/2), 0.74 eV for the P₂Se₆ vacancy (4−) and 0.37 eV for the P₂Se₆ vacancy (3−, spin 1/2)."]}, "run_times": {"this_property": ["Our DFT code, r²SCAN single point, 2 runs (56 atoms): 18 s (9 k-points) and 47 s (32 k-points) on 16 vCPUs (AMD EPYC).", "Our DFT code, r²SCAN single point with band energies, 4 runs (56 atoms): from 33 s (18 k-points, bands at 4 k-points) to 1.9 min (9 k-points, bands at 32 k-points) on 16 vCPUs, summing to 4.7 min.", "Our DFT code, HSE06 single point with band energies (56 atoms, 4 k-points, bands at 3 k-points): 2.7 h on 32 vCPUs (AMD EPYC).", "Our DFT code, r²SCAN DFPT Γ-point phonons, permittivity and Born charges with their ground state (56 atoms, 12 k-points, 24-point k-mesh for the density and further k-points of its own for the field's response): 22 min on 16 vCPUs (AMD EPYC).", "Our DFT code, r²SCAN DFPT Γ-point phonons with their ground state (56 atoms, 40 k-points): 34 min on 16 vCPUs (AMD EPYC).", "pydefect, finite-size charge corrections, 401 runs: 2 to 5 s each on 4 vCPUs, summing to 21 min.", "Its runs, timed or not, include those on the perfect crystal, and any on an element, but not those behind its hull of competing phases."]}}